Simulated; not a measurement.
{"formula": "TlAg2RuCl8", "space_group": "P2/m", "property": "orbital make-up of the electronic states", "method": {"name": "r²SCAN+rVV10, with Löwdin's projections of the states", "program": "our DFT code", "known_error": "In our tests on 61 crystals, our DFT code and VASP agreed within 0.05 eV on a centre and 1 point on a share nine times in ten, but another choice of orbitals often changes a share by 10 to 60% of itself, and typically moves a centre by 0.1 eV, or by 0.3 for an early metal's d and 0.7 for a metal's p."}, "notes": ["Our DFT code projects the states on free atoms' orbitals, made orthogonal by Löwdin's method, and our own script averages over energy, so counts and shares are approximate.", "A shell's centre is the mean energy of the middle 80% of its filled states, over all its element's atoms, and its marks are the means around their 10% and 90% points. Its count includes its share of the bonds, so a formally empty shell has one too.", "Energies are from the valence-band top, and states are counted down to −12 eV, or −17 for Tl 6s, Tl 6p and Cl 3p. A shell may have gaps between its marks, so its centre is a mean and needn't be a level. Weight in a distant band can pull a mark far out, and the centre too.", "The shares of the highest filled and the lowest empty state are means over any states that are degenerate with them. Those within 0.3 eV can differ, since a flatter band nearby can outweigh that state.", "The rest of the states lies in shells that aren't named, such as most elements' outer s, or in no orbital, as between the atoms. Most metals' empty p shells aren't projected on, so their neighbours' counts and shares take in part of that weight.", "These states are calculated without spin–orbit coupling, which would split Tl 6p.", "The remaining notes are on the crystal's structure and ground state.", "Without a U, the gap in r²SCAN+rVV10 of a compound with moments on an open d shell can be several times too narrow.", "The magnetic orders were compared without spin–orbit coupling, which is strong on Ru, and can change which is lowest.", "r²SCAN+rVV10 can choose the wrong magnetic order, or give one to a crystal that really has none."], "caution": "The crystal's structure or ground state is in some doubt; see the notes after the results.", "structure": {"cell": {"a": 5.897, "b": 7.727, "c": 6.211, "beta": 92.32}, "sites": [["Tl", "1a", 0, 0, 0], ["Ag", "2l", 0.5, 0.2629, 0.5], ["Ru", "1b", 0, 0.5, 0], ["Cl", "2m", 0.261, 0, 0.3414], ["Cl", "2n", 0.2303, 0.5, 0.3184], ["Cl", "4o", 0.2257, 0.2792, 0.8563]], "relaxed_in": "r²SCAN+rVV10", "starting_structure": "a calculated one from the Alexandria database"}, "values": {"filled_shells": {"Tl 6s": {"electrons_per_atom": 1.2, "centre_eV": -6.64, "lower_mark_eV": -11.9, "upper_mark_eV": -2.1}, "Tl 6p": {"electrons_per_atom": 1.2, "centre_eV": null, "lower_mark_eV": null, "upper_mark_eV": -2.6}, "Ag 4d": {"electrons_per_atom": 9.9, "centre_eV": -2.66, "lower_mark_eV": -4.3, "upper_mark_eV": -1.3}, "Ru 4d": {"electrons_per_atom": 6.6, "centre_eV": -2.9, "lower_mark_eV": -5.6, "upper_mark_eV": -0.5}, "Cl 3p": {"electrons_per_atom": 5.4, "centre_eV": -3.67, "lower_mark_eV": -5.6, "upper_mark_eV": -1.6}}, "shares_within_0.3_eV_of_the_valence_band_top_percent": {"Ru 4d": 42, "Cl 3p": 39, "Ag 4d": 17, "the rest": 2}, "shares_within_0.3_eV_of_the_conduction_band_bottom_percent": {"Ru 4d": 57, "Cl 3p": 28, "Tl 6s": 8, "Ag 4d": 2, "the rest": 4}, "shares_of_the_highest_filled_state_percent": {"Cl 3p": 43, "Ru 4d": 37, "Ag 4d": 19, "the rest": 1}, "shares_of_the_lowest_empty_state_percent": {"Ru 4d": 72, "Cl 3p": 22, "Ag 4d": 1, "Tl 6s": 1, "the rest": 4}}, "ground_state": {"method": "r²SCAN+rVV10", "program": "our DFT code", "energy_above_hull_meV_per_atom": 23, "magnetic_order": "antiferromagnetic"}, "notes_on_the_results": {"notes": ["Part of Tl 6p lies far down, among the s bands, which pull its lower mark down to −16.2 eV, and can pull its centre too, which comes out at −8.65 eV, so neither is given as a value.", "The remaining notes are on the crystal's structure and ground state.", "The crystal's strongest bonds, judged by their lengths, formed layers before its relaxation, and now form a three-dimensional network."]}, "run_times": {"this_property": ["Our DFT code, r²SCAN+rVV10 single point with density of states (24 atoms, 4×4×4 k-mesh, 8×8×8 k-mesh for the density of states, spin-polarised): 3.7 min on 16 vCPUs (Intel Xeon)."]}}